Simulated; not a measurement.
{"formula": "Zn3Sb2(NH3)12S8·2NH3", "space_group": "P-1", "property": "Bader charges", "method": {"name": "r²SCAN+rVV10, with Bader's analysis of the density", "program": "our DFT code", "known_error": "In our tests on over 100 crystals, our DFT code's and VASP's mean charges of an element differed by 0.01 e in the median, and by about 0.3 e at most, in perchlorates, where our DFT code's match a calculation with all the electrons."}, "notes": ["Sites are numbered by element in the order of the structure's list, and are given only where an element's atoms differ by 0.05 e or more.", "A Bader charge is not an oxidation state: in a salt it's usually smaller, and in an alloy it also counts how the atoms share the space.", "Our own script averages the atoms' charges, and gives any maximum of the density on a bond between two like atoms of a non-metal or metalloid to those atoms.", "The values leave out spin–orbit coupling.", "The remaining notes are on the crystal's structure and ground state.", "In a crystal of molecules, the gap in r²SCAN+rVV10 was typically 35 to 45% narrower than by G₀W₀ in our tests."], "structure": {"cell": {"a": 7.525, "b": 8.11, "c": 12.834, "alpha": 81.85, "beta": 86.02, "gamma": 75.29}, "sites": [["Zn", "1a", 0, 0, 0], ["Zn", "2i", 0.3641, 0.272, 0.5386], ["Sb", "2i", 0.2772, 0.3267, 0.2605], ["N", "2i", 0.0331, 0.7259, 0.9894], ["N", "2i", 0.1646, 0.0171, 0.8516], ["N", "2i", 0.1775, 0.1282, 0.5628], ["N", "2i", 0.2069, 0.5144, 0.5468], ["N", "2i", 0.2542, 0.9233, 0.0849], ["N", "2i", 0.3023, 0.4099, 0.8234], ["N", "2i", 0.4712, 0.7834, 0.3382], ["H", "2i", 0.0702, 0.6546, 0.0601], ["H", "2i", 0.0842, 0.3001, 0.0319], ["H", "2i", 0.0675, 0.178, 0.6096], ["H", "2i", 0.0988, 0.9743, 0.7979], ["H", "2i", 0.0939, 0.5139, 0.596], ["H", "2i", 0.1338, 0.6803, 0.9362], ["H", "2i", 0.1296, 0.1188, 0.4913], ["H", "2i", 0.1741, 0.138, 0.8225], ["H", "2i", 0.1643, 0.5709, 0.4733], ["H", "2i", 0.1675, 0.4441, 0.8041], ["H", "2i", 0.2408, 0.8449, 0.1529], ["H", "2i", 0.2372, 0.0065, 0.5966], ["H", "2i", 0.2981, 0.0242, 0.1038], ["H", "2i", 0.2948, 0.9395, 0.8559], ["H", "2i", 0.2769, 0.5903, 0.5754], ["H", "2i", 0.3083, 0.3869, 0.9033], ["H", "2i", 0.3573, 0.8553, 0.0408], ["H", "2i", 0.3533, 0.5149, 0.8015], ["H", "2i", 0.3722, 0.7159, 0.3435], ["H", "2i", 0.4006, 0.9094, 0.3246], ["H", "2i", 0.4514, 0.2524, 0.7286], ["S", "2i", 0.0845, 0.1451, 0.3098], ["S", "2i", 0.12, 0.6107, 0.2774], ["S", "2i", 0.4124, 0.306, 0.0943], ["S", "2i", 0.4766, 0.7502, 0.6196]], "relaxed_in": "r²SCAN+rVV10", "starting_structure": "a calculated one from the Materials Project"}, "values": {"mean_charges_e": {"Zn": 1.18, "Sb": 1.67, "N": -1.19, "H": 0.41, "S": -0.94}, "charges_of_unlike_sites_e": {"Zn1": 1.29, "Zn2": 1.13, "N1": -1.16, "N2": -1.17, "N3": -1.22, "N4": -1.22, "N5": -1.17, "N6": -1.18, "N7": -1.24, "H1": 0.4, "H2": 0.4, "H3": 0.41, "H4": 0.41, "H5": 0.43, "H6": 0.4, "H7": 0.44, "H8": 0.4, "H9": 0.41, "H10": 0.39, "H11": 0.41, "H12": 0.43, "H13": 0.41, "H14": 0.41, "H15": 0.43, "H16": 0.39, "H17": 0.39, "H18": 0.39, "H19": 0.42, "H20": 0.42, "H21": 0.47}, "mean_basin_volumes_Å3": {"Zn": 11.6, "Sb": 18.6, "N": 16.8, "H": 3.8, "S": 34.5}}, "ground_state": {"method": "r²SCAN+rVV10", "program": "our DFT code", "energy_above_hull_meV_per_atom": 0, "magnetic_order": "none"}, "run_times": {"this_property": ["Our DFT code, r²SCAN+rVV10 single point with Bader charges (69 atoms, 60 k-points): 86 s on 16 vCPUs (Intel Xeon)."]}}